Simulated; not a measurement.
{"material": "A free film of polar orthorhombic (Pca2₁) ZrO2 with (010) faces, 6 layers of cations thick, at its crystal's own lattice, with 1 × (O replaced by NH) on each face of the cell", "series": ["A free film of polar orthorhombic (Pca2₁) ZrO2 with (010) faces, 6 layers of cations thick, at its crystal's own lattice, with both faces ended alike. What changes is the ending.", "A free film of a compound in the phase polar orthorhombic (Pca2₁) with (010) faces, 6 layers of cations thick, at its crystal's own lattice, with 1 × (O replaced by NH) on each face of the cell. What changes is the compound.", "A free film of ZrO2 with faces that come from the fluorite cube's {100}, 6 layers of cations thick, at its crystal's own lattice, with 1 × (O replaced by NH) on each face of the cell. What changes is the phase and its face.", "A free film of polar orthorhombic (Pca2₁) ZrO2 with (010) faces, 6 layers of cations thick, at its crystal's own lattice, with n × (O replaced by NH) on each face of the cell. What changes is the number n."], "method": "Plane-wave PAW DFT in VASP 6.6.1, with static nuclei and a 600 eV cutoff, on a neutral periodic film of Zr12O22N2H2 with 14 Å of vacuum and a dipole correction. It was cut from the crystal's r²SCAN+rVV10 structure (indexed on a cell of 5.273, 5.062 and 5.085 Å at 90.0°, 90.0° and 90.0°), with a face of 5.085 × 5.273 Å at 90.0°. Energies are on a 2×2 k-mesh that is shifted off Γ. Levels are on a 2×2 one with Γ, which can miss a band's edge, and so are HSE06's energies, as differences from r²SCAN+rVV10's. One-shot HSE06 is HSE06's energy and levels on r²SCAN+rVV10's orbitals, without self-consistency. There is no vibrational energy, substrate or electrode. The learned potential PET-MAD, with an electrostatic term of ours, relaxed 429 arrangements of a face on 1 cut of the crystal, with the inside held, and then 48 whole films. It also relaxed 2 starts made from the forms that like films take at another thickness or strain, in a smaller cell or in a like compound. With steps from PET-MAD, r²SCAN+rVV10 relaxed 4 structures, and this is the lowest that keeps the phase. The others ended +0.09, +0.11 and -1.47 eV from it. No larger cell was searched, and no other phase unless this film or a like one fell into it. Every atom was free, with no symmetry. The other functionals' values are single points on that structure and on its crystal's. By our own marks, a film keeps its phase if at most a twentieth of its middle layers' bonds break, as few are new, and as vectors they lie within 0.35 Å of the crystal's on average. A bond that moves by over 1.2 Å counts as broken.", "known_errors": ["We have no measured energy for this sort of ending.", "The crystals' ionisation energies in HSE06, one-shot or self-consistent, against 9 from photoemission on oxides and GaN: 7% off on average (our mark is 10%), and 3 are too large in size; the changes between them are 71% off (mark 50%), and 24 of 27 go the right way. This missed our marks.", "A search with twice the effort, from another seed, found a lower form, by over 0.02 J/m², in 3 of 34 films with an ending or moved ions that keep their phase. The largest gain was 0.09 J/m², or 8% of their mean surface energy.", "The records give the forms so found, but a film with no such start may have missed as much.", "With hydrogen on the faces, the levels depend on which of several nearly tied arrangements is lowest. In 33 of our first 94 watered films with several forms, those within 0.1 eV of each other differed by over 0.5 eV in the vacuum's step, and by up to 1.9 eV, or 30% of an ionisation energy.", "In PBEsol, Quantum ESPRESSO's energies for each area differ from VASP's by 1.1% on average, in 82 of our bare films.", "On average over the 319 of our bare ZrO2 films that had both, one-shot HSE06 differs from self-consistent HSE06 by 0.2% in the energy for each area, +0.05 eV (+0.6%) in the ionisation energy and +0.12 eV (+2.4%) in the gap."], "doubts": ["Some of these results are doubtful; see the notes after them."], "thickness_at_the_crystal's_density_nm": 1.52, "r²SCAN+rVV10_phase": "Of the 40 bonds that its middle has as cut, it has broken 0, and it has made 0 new. As vectors they lie 0.08 Å from the crystal's. The coordination there is 6.8. So it keeps its phase. It is only metastable, as another film that was found lies 1.47 eV a cell (122 meV per cation) lower in r²SCAN+rVV10, at the same lattice. Of the 44 bonds that that one's middle has as cut, it has broken 7, and it has made 3 new. As vectors they lie 0.79 Å from the crystal's. The coordination there is 6.5. So it has left its phase, as it was cut. Of the compound's crystals that we calculated, each turned and strained to fit, the nearest to its middle is monoclinic (P2₁/c), with the atoms a root-mean-square 0.11 Å off, and the next is non-polar orthorhombic (Pbcn), at 0.33 Å.", "energies": {"about": "The film's energy over that of its crystal and the gases, for the area of its two faces, so it's their mean. The cell takes up 2 NH3 and gives off 2 H2O, as free molecules at 0 K.", "surface_energy_J_per_m2": {"r²SCAN+rVV10": 2.834, "r²SCAN": 2.593, "PBEsol": 2.495, "LDA": 2.793, "one-shot HSE06": 2.45, "HSE06": 2.452, "spread_as_percent_of_the_main_value": 14}, "the_compound's_usual_phase": "monoclinic (P2₁/c)", "the_film's_energy_over_that_phase's_crystal_and_the_gases_meV_per_cation": {"r²SCAN+rVV10": 825.2, "r²SCAN": 773.1, "PBEsol": 748.3, "LDA": 819.2, "one-shot HSE06": 745.7, "HSE06": 746.6}, "its_own_crystal's_part_of_that_meV_per_cation": {"r²SCAN+rVV10": 34.8, "r²SCAN": 50.0, "PBEsol": 52.3, "LDA": 40.1, "one-shot HSE06": 62.4, "HSE06": 62.7}, "coverage": "3.73 × (O replaced by NH) per nm²", "energy_of_the_change_from_the_bare_film_eV": {"for": "each (O replaced by NH)", "r²SCAN+rVV10": 1.24, "r²SCAN": 1.222, "PBEsol": 1.316, "LDA": 1.446, "one-shot HSE06": 1.174, "HSE06": 1.183, "methods_agree_on_the_sign": "yes"}}, "r²SCAN+rVV10_stress": {"about": "The film's stress beyond its crystal's, as the mean of its two faces. It's positive where a face would shrink, and x is along the cell's first axis.", "surface_stress_N_per_m": {"xx": 2.77, "yy": 3.84, "xy": 3.75}}, "r²SCAN+rVV10_polarisation": {"cations'_mean_shift_against_the_anions_along_x_y_and_the_normal_A": {"in_the_crystal": [-0.289, 0.0, 0.0], "in_the_film's_middle": [-0.278, -0.034, 0.0]}, "about_that_shift": "The film's is the crystal's, plus the mean change in each middle cation's offset from the centre of the 8 anions that are its nearest in the unstrained crystal.", "that_shift_in_the_middle_along_the_crystal's_as_percent_of_it": 96}, "levels_eV": {"the_top's_vacuum_over_the_bottom's": {"r²SCAN+rVV10": 0.0, "r²SCAN": 0.0, "PBEsol": 0.0, "LDA": 0.0, "HSE06": 0.0}, "about_the_edges": "Against the vacuum beside each face. The film's own edges are its last filled and first empty levels, wherever in the film they lie. The crystal's edges are those of the bulk, placed by the mean potential at the middle layers' cations, so they leave out surface states and confinement.", "the_film's_own_edges": {"r²SCAN+rVV10": {"top": {"ionisation_energy": 5.73, "electron_affinity": 2.83}, "bottom": {"ionisation_energy": 5.73, "electron_affinity": 2.83}, "gap": 2.9}, "one-shot HSE06": {"top": {"ionisation_energy": 6.28, "electron_affinity": 2.4}, "bottom": {"ionisation_energy": 6.27, "electron_affinity": 2.4}, "gap": 3.87}, "HSE06": {"top": {"ionisation_energy": 6.25, "electron_affinity": 2.47}, "bottom": {"ionisation_energy": 6.25, "electron_affinity": 2.47}, "gap": 3.78}}, "the_crystal's_edges": {"r²SCAN+rVV10": {"top": {"ionisation_energy": 6.81, "electron_affinity": 2.43}, "bottom": {"ionisation_energy": 6.81, "electron_affinity": 2.43}, "gap": 4.38}, "one-shot HSE06": {"top": {"ionisation_energy": 7.56, "electron_affinity": 1.95}, "bottom": {"ionisation_energy": 7.56, "electron_affinity": 1.95}, "gap": 5.61}, "HSE06": {"top": {"ionisation_energy": 7.56, "electron_affinity": 2.05}, "bottom": {"ionisation_energy": 7.56, "electron_affinity": 2.05}, "gap": 5.51}}, "change_in_the_crystal's_ionisation_energy_from_the_bare_film_as_the_faces'_mean": {"r²SCAN+rVV10": -0.84, "one-shot HSE06": -0.84, "HSE06": -0.85, "methods_agree_on_the_sign": "yes"}}, "r²SCAN+rVV10_structure": {"about": "Coordinations are Hoppe's effective ones, with their weighted bond lengths. An anion's charge is Bader's, with its hydrogens'. A face's anions are those down to 1.2 Å under its outer layer of cations.", "space_group_within_0.05_A": "Pc", "its_cut_leaves_two_like_faces": true, "the_crystal": {"coordination": 6.8, "bond_A": 2.148, "bader_charge_e": 2.68, "anions": ["4 O on 3 cations at 2.12 Å, -1.33 e", "4 O on 4 cations at 2.19 Å, -1.35 e"]}, "layers_of_cations_from_the_top": {"coordination": [5.0, 6.0, 6.8, 6.8, 6.0, 5.0], "bond_A": [2.11, 2.123, 2.147, 2.147, 2.123, 2.11], "bader_charge_e": [2.57, 2.67, 2.68, 2.68, 2.67, 2.57]}, "spacings_between_them_A": [2.534, 2.699, 2.36, 2.699, 2.534], "their_changes_from_the_crystal's_percent": [7.4, -0.2, 0.0, -0.2, 7.4], "each_face's_anions_and_any_foreign_ones_inside": {"top": ["1 NH on 2 cations at 2.16 Å, -1.17 e", "1 O on 2 cations at 2.04 Å, -1.28 e", "1 O on 3 cations at 2.12 Å, -1.34 e", "1 O on 4 cations at 2.20 Å, -1.36 e"], "bottom": ["1 NH on 2 cations at 2.16 Å, -1.17 e", "1 O on 2 cations at 2.04 Å, -1.28 e", "1 O on 3 cations at 2.12 Å, -1.34 e", "1 O on 4 cations at 2.20 Å, -1.36 e"]}, "cell_A": [[5.085, 0.0, 0.0], [0.0, 5.273, 0.0], [0.0, 0.0, 31.1]], "fractional_positions": {"H": "0.9706 0.1886 0.7755; 0.9707 0.6886 0.2245", "N": "0.9770 0.1943 0.7426; 0.9770 0.6943 0.2574", "O": "0.4717 0.7064 0.7350; 0.9715 0.6780 0.6755; 0.4878 0.2373 0.6753; 0.9736 0.1720 0.6606; 0.4944 0.7415 0.6504; 0.1104 0.3825 0.5940; 0.5945 0.1447 0.5919; 0.0930 0.8649 0.5714; 0.6124 0.6318 0.5688; 0.4936 0.2658 0.5062; 0.9967 0.2306 0.5061; 0.9968 0.7306 0.4939; 0.4936 0.7658 0.4938; 0.6123 0.1318 0.4312; 0.0930 0.3649 0.4286; 0.5945 0.6447 0.4081; 0.1103 0.8825 0.4060; 0.4943 0.2414 0.3496; 0.9735 0.6719 0.3394; 0.4877 0.7372 0.3247; 0.9713 0.1778 0.3245; 0.4716 0.2064 0.2650", "Zr": "0.2233 0.4534 0.7086; 0.7261 0.9493 0.7038; 0.7466 0.4572 0.6258; 0.2595 0.0139 0.6236; 0.2462 0.5264 0.5385; 0.7422 0.9648 0.5374; 0.7422 0.4648 0.4626; 0.2462 0.0264 0.4615; 0.2595 0.5139 0.3764; 0.7465 0.9572 0.3742; 0.7261 0.4492 0.2962; 0.2233 0.9534 0.2914"}}, "notes_on_the_results": {"doubts": ["Any faces with which it leaves its phase are passed over, so its faces needn't be those that it has at other thicknesses.", "The bare film that its change counts from is only metastable, 0.37 J/m² over one that has left the phase, in r²SCAN+rVV10.", "No barrier towards the lower film was calculated, so this one may only rest on a shoulder on the way there."]}, "run_times": ["a crystal's r²SCAN+rVV10 relaxation in VASP, with steps from PET-MAD, 10 runs (12 to 24 atoms): 274 to 1,537 s each on 16 vCPUs (AMD EPYC, Intel Xeon).", "a search of the faces with the learned potential PET-MAD, 5 runs (36 to 38 atoms): 126 to 364 s each on 16 vCPUs (AMD EPYC, Intel Xeon).", "a film's r²SCAN+rVV10 relaxation in VASP, with steps from PET-MAD, 9 runs (36 to 38 atoms): 322 to 1,279 s each on 16 vCPUs (AMD EPYC).", "relaxations with the learned potential PET-MAD, 10 runs (36 to 38 atoms): 21 to 85 s each on 8 vCPUs (AMD EPYC, Intel Xeon).", "a film's single points in VASP, in r²SCAN+rVV10, r²SCAN, PBEsol and the LDA, with Bader's charges by critic2, 2 runs (36 to 38 atoms): 562 to 817 s each on 16 vCPUs (AMD EPYC).", "a film's one-shot HSE06 single point in VASP, after one in r²SCAN+rVV10, 2 runs (36 to 38 atoms): 342 to 389 s each on 16 vCPUs (AMD EPYC, Intel Xeon).", "a film's HSE06 single point in VASP, after one in r²SCAN+rVV10, 2 runs (36 to 38 atoms): 1,712 to 1,714 s each on 32 vCPUs (AMD EPYC).", "a crystal's single points in VASP, in r²SCAN+rVV10, r²SCAN, PBEsol and the LDA, with Bader's charges by critic2 (12 atoms): 230 s on 8 vCPUs (AMD EPYC).", "a crystal's one-shot HSE06 single point in VASP, after one in r²SCAN+rVV10, 3 runs (12 atoms): 86 to 197 s each on 8 vCPUs (AMD EPYC).", "a crystal's HSE06 single point in VASP, after one in r²SCAN+rVV10 (12 atoms): 710 s on 16 vCPUs (Intel Xeon).", "a crystal's single points in VASP, in r²SCAN+rVV10, r²SCAN, PBEsol and the LDA, with Bader's charges by critic2, 2 runs (12 atoms): 179 to 240 s each on 16 vCPUs (AMD EPYC).", "a crystal's HSE06 single point in VASP, after one in r²SCAN+rVV10, 2 runs (12 atoms): 1,148 to 1,197 s each on 32 vCPUs (AMD EPYC).", "a molecule's r²SCAN+rVV10 relaxation in VASP, and its single points in the other functionals, 2 runs (3 to 4 atoms): 344 to 457 s each on 16 vCPUs (AMD EPYC, Intel Xeon).", "a crystal's r²SCAN+rVV10 relaxation in VASP, with steps from PET-MAD, 2 runs (12 atoms): 330 to 446 s each on 8 vCPUs (Intel Xeon)."]}